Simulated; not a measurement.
{"formula": "BaGeSiS4", "space_group": "P2_1/m", "property": "point defect", "of": {"defect": "F on S's site", "site": ["S", "4f", 0.2857, 0.5049, 0.5933]}, "method": {"name": "HSE06 supercell at one k-point, with the atoms held where r²SCAN+rVV10 left them after a search in PBEsol, and corrected for its size", "program": "VASP 6.6.1, with our DFT code for the band gap and the permittivities, and pydefect 0.10.1 for the correction", "known_error": "Twenty donors' levels were 0.13 eV from measured ones on average, but the eight deeper than 0.1 eV were 0.3 off and the worst 1.2."}, "notes": ["Only the nearest neighbours are listed, so longer bonds may be left out.", "The remaining notes are on the crystal's structure and ground state.", "The gap in r²SCAN+rVV10 is typically 20 to 30% too narrow, by our tests."], "caution": "Some of these results are doubtful; see the notes after them.", "structure": {"cell": {"a": 7.4, "b": 6.544, "c": 7.726, "beta": 108.05}, "sites": [["Ba", "2e", 0.0119, 0.25, 0.2468], ["Ge", "2e", 0.4877, 0.25, 0.2361], ["Si", "2e", 0.3089, 0.25, 0.7722], ["S", "2e", 0.0718, 0.25, 0.8645], ["S", "2e", 0.585, 0.25, 0.9694], ["S", "4f", 0.2857, 0.5049, 0.5933]], "relaxed_in": "r²SCAN+rVV10", "starting_structure": "a calculated one from the Alexandria database"}, "values": {"host_band_gap_eV": 3.4, "stable_charges": [1, -1], "transition_levels": [{"charges": "+1/-1", "above_valence_band_eV": 2.1, "below_conduction_band_eV": 1.29}]}, "ground_state": {"method": "r²SCAN+rVV10", "program": "our DFT code", "energy_above_hull_meV_per_atom": 30, "magnetic_order": "none"}, "notes_on_the_results": {"notes": ["Charges from +1 to −1 were calculated, in a supercell of 56 atoms whose images lie 11.0 Å apart. There, at one k-point, VASP relaxed 13 defect structures with PBEsol, and then, with r²SCAN+rVV10, the best at each charge that the defect held. A relaxation stops, often at its first step in the second functional, once it is predicted to gain under 4 meV more in the first or 8 meV in the second, and that gain is counted. One that runs out of steps may have up to 50 meV left. The size correction (after Kumagai and Oba) uses a static permittivity of 7.6 to 13.4 by axis. Of three sites it is on the one that is lowest at a charge of +1, by 0.16 and 0.54 eV in PBEsol. Its other charges were started only there, and on another site its levels may differ.", "VASP then ran HSE06 on four of the defect's structures and on the perfect cell, with the atoms held. Those are the states that were stable in r²SCAN or might become so, and the hybrid hasn't tested any other charge. The valence-band top is the perfect cell's highest level, moved by r²SCAN's step from its k-point to the true top, and the gap of 3.4 eV is HSE06's by our DFT code.", "As the Fermi level rises through the gap, the defect's charge goes from +1 to −1. (+1/−1) lies 2.10 eV above the valence-band top and 1.29 eV below the conduction-band bottom. It takes more than one electron at once (negative U), and there the charge 0 lies 0.55 eV higher.", "Counting from the valence-band top, the study from r²SCAN+rVV10's energies, in the same gap, has (+1/−1) at 2.04 eV.", "At a charge of +1, it has 1 Si at 1.67 Å, where S had 1 Si at 2.14 Å and 1 Ge at 2.40 Å, and lies 0.5 Å off the site, and one Ge atom has moved 1.1 Å away from the defect's site. At a charge of −1, it has 1 Si at 1.73 Å, where S had 1 Si at 2.14 Å and 1 Ge at 2.40 Å, and lies 1.0 Å off the site, and one Ge atom has moved 1.6 Å off its site.", "HSE06 often makes so wide a gap too narrow, by a few tenths of an eV or, in the widest, by over 2 eV, so levels may lie further from one edge or both than is given, and one just inside the true gap may be missed."]}, "run_times": {"this_property": ["Our DFT code, r²SCAN single point (14 atoms, 24 k-points): 8 s on 4 vCPUs (Intel Xeon).", "Our DFT code, r²SCAN single point (14 atoms, 120 k-points): 7 s on 16 vCPUs (Intel Xeon).", "Our DFT code, r²SCAN single point with band energies, 2 runs (14 atoms, 24 k-points): 7 s (bands at 40 k-points) and 20 s (bands at 85 k-points) on 16 vCPUs (Intel Xeon).", "Our DFT code, r²SCAN single point with band energies, 3 runs (14 atoms): from 15 s (24 k-points, bands at 20 k-points) to 22 s (24 k-points, bands at 36 k-points) on 4 vCPUs (Intel Xeon), summing to 54 s.", "Our DFT code, HSE06 single point with band energies (14 atoms, 24 k-points, bands at 4 k-points): 6.1 min on 16 vCPUs (Intel Xeon).", "Our DFT code, r²SCAN DFPT Γ-point phonons, permittivity and Born charges with their ground state (14 atoms, 40 k-points, 144-point k-mesh for the field's response in a reduced basis): 6.1 min on 16 vCPUs (Intel Xeon).", "pydefect, finite-size charge corrections, 19 runs: 2 to 3 s each on 4 vCPUs (Intel Xeon), summing to 40 s.", "Its runs, timed or not, include those on the perfect crystal, and the semilocal search for the defect's structures."]}}